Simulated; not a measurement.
{"formula": "Bi2CuO4", "space_group": "I4cm", "property": "band gap and magnetic moments under pressure", "method": {"name": "r²SCAN, from cells of slightly less and more volume with the shape and atoms relaxed, at 0 K", "program": "dft", "known_error": "In our tests of r²SCAN on nine mostly stiff crystals without moments, the gap's dE/d ln V was on average 1.0 eV from the measured one and its dE/dP 7 meV per GPa, though a soft crystal's error per GPa can be many times that, and those tests say nothing of a magnet's slopes."}, "notes": ["The slopes leave out spin–orbit coupling, which can change them.", "The remaining notes are on the crystal's structure and ground state.", "A real form can lie above another if it is made at high pressure or temperature. DFT can also misrank two forms, as r²SCAN puts rutile above anatase, and hcp Co above bcc.", "r²SCAN binds monovalent Cu in oxides too weakly against divalent Cu and the metal, by about 0.1 eV for each Cu atom in our test against measurement. So it makes Cu₂O unstable against CuO and Cu, though the real one is stable.", "r²SCAN can choose the wrong magnetic order, or give one to a crystal that really has none."], "caution": "Some of these results are doubtful; see the notes after them.", "values": {"gap_slope_with_pressure_meV_per_GPa": -27.9, "gap_slope_with_log_volume_eV": 1.27, "least_direct_gap_slope_with_log_volume_eV": 0.65, "log_moment_slope_with_log_volume": 0.04, "hydrostatic_bulk_modulus_GPa": 45.4}, "structure": {"cell": {"a": 8.858, "c": 5.532}, "sites": [["Bi", "8c", 0.1696, 0.6696, 0], ["Cu", "4a", 0, 0, 0.2046], ["O", "16d", 0.1119, 0.1861, 0.1893]], "relaxed_in": "r²SCAN", "starting_structure": "a calculated one from the Alexandria database"}, "ground_state": {"method": "r²SCAN", "program": "dft", "energy_above_hull_meV_per_atom": 88, "band_gap_eV": 1.43, "band_gap_with_spin_orbit_eV": 1.38, "magnetic_order": "antiferromagnetic"}, "notes_on_the_results": {"notes": ["With 2% less and more volume (steps of 0.02 in ln V), and the shape and atoms relaxed, in the same magnetic order, the pressure changes by +0.95 and −0.86 GPa, which is a bulk modulus of 45.4 GPa. Each 1% of volume changes a by 0.26% and c by 0.49%.", "The r²SCAN gap changes by −25 meV when squeezed and by +25 meV when stretched, so dE/d ln V is 1.27 eV and dE/dP is −27.9 meV per GPa.", "The least direct gap changes by −14 meV when squeezed and by +12 meV when stretched, so its dE/d ln V is 0.65 eV and its dE/dP is −14.4 meV per GPa.", "The integral of the spin density's size, which is 0.14 μB per atom, changes by −0.10% when squeezed and by +0.07% when stretched, so d ln m/d ln V is 0.04.", "A slope of under 1 eV in the volume is within the method's error, so even its sign is unsure.", "The remaining notes are on the crystal's structure and ground state.", "The crystal lies 88 meV per atom above another structure of this formula, a measured one (COD 1006031) in space group P4/ncc.", "Without a U, the gap in r²SCAN of a compound with moments on an open d shell can be several times too narrow."]}, "run_times": {"this_property": ["r²SCAN relaxation in a fixed cell, 5 runs (14 atoms, 180 k-points, spin-polarised): from 14 s (1 step) to 34 s (5 steps) on 16 vCPUs (AMD EPYC), summing to 2.0 min.", "r²SCAN single point with band energies, 3 runs (14 atoms, 180 k-points, bands at 28 k-points, spin-polarised): 14 to 15 s each on 16 vCPUs (AMD EPYC), summing to 44 s.", "Together these used 43 vCPU-minutes."]}}